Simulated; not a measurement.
{"formula": "Sr2Ag4In5", "space_group": "Fmmm", "property": "optical response and colour of a metal", "method": {"name": "r²SCAN", "program": "dft", "known_error": "In our tests on 21 metals, its reflectance near 633 nm missed the measured one by 4 percentage points in the median, but by 19 to 28 in copper, TiN and AuAl₂, and in an earlier test by 38 in VN."}, "notes": ["The spectrum is that of independent particles, without local fields or spin–orbit coupling. The free electrons' damping isn't calculated, but taken as 0.1 eV. The transitions between bands are smeared by 0.1 eV, and their lifetimes, which would smooth peaks and dips, are left out.", "A reflectance is a flat surface's at normal incidence, and the colour is that of its mirror reflection in daylight. They and ε are means over polarisations. The film is free-standing and has that mean ε, and the sunlight is AM1.5G. The sphere is far smaller than the wavelength, and a value for a range is a mean over photon energy.", "r²SCAN puts the filled d bands of Ag too high, so any transitions from them begin too low, in a true metal by some tenths of an eV.", "The lowest plasmon is taken as the first energy at which ε₁ rises through zero with an ε₂ under 2, or under 5 if that zero is sharp. The strongest peak of energy loss can lie far higher. Over 8 eV ε₁ often grazes zero, so the plasmon can be many eV wide, and another zero could have counted. Its energy hasn't been tested against measurement."], "values": {"unscreened_plasma_energy_of_free_electrons_eV": 4.37, "least_unscreened_plasma_energy_over_polarisations_eV": 4.13, "polarisation_of_plasmon_and_onset": "along a", "lowest_plasmon_eV": 9.98, "interband_onset_eV": null, "reflectance_percent": {"450 nm": 61, "550 nm": 63, "633 nm": 64, "650 nm": 64}, "permittivity_at_633_nm": {"ε1": -9.6, "ε2": 14}, "interband_ε2": {"0.5 eV": 114, "0.75 eV": 60, "1 eV": 48, "1.25 eV": 28, "1.5 eV": 20, "2 eV": 14, "3 eV": 8.5, "5 eV": 3.3}, "plasmonic_quality_−ε1/ε2_at_633_nm": 0.66, "colour_CIELAB": {"L*": 83, "a*": -1, "b*": 1, "C*": 2}, "sunlight_absorbed_by_an_opaque_piece_percent": 30, "daylight_through_a_10_nm_film_percent": 28, "width_of_hyperbolic_range_eV": 0.0, "absorption_of_a_small_sphere_in_water_um2_per_um3": {"400 to 700 nm": 20, "700 to 1350 nm": 4.4}, "mean_interband_ε2_from_800_to_2500_nm": 48}, "structure": {"cell": {"a": 6.107, "b": 10.328, "c": 17.779}, "sites": [["Sr", "8i", 0, 0, 0.3701], ["Ag", "16m", 0, 0.1458, 0.1334], ["In", "4a", 0, 0, 0], ["In", "8e", 0.25, 0.25, 0], ["In", "8f", 0.25, 0.25, 0.25]], "relaxed_in": "r²SCAN", "starting_structure": "a calculated one from the Alexandria database"}, "ground_state": {"method": "r²SCAN", "program": "dft", "energy_above_hull_meV_per_atom": 83, "magnetic_order": "none"}, "notes_on_the_results": {"notes": ["The free electrons' plasma energy is 4.37 eV (4.6 along a, 4.1 along b and 4.3 along c). The plasmon is given for light polarised along a, where the crystal conducts best. With the transitions between bands, the lowest plasmon lies at 9.98 eV, where that polarisation's ε₁ rises through zero and ε₂, with the free electrons' part, is 0.95.", "For light polarised along a, the ε₂ of the transitions between bands is already over 1 at 0.3 eV, the lowest energy that is looked at, so no onset is given. A clear window, in which it stays under 1 just above the plasmon, is looked for only where the plasmon lies under 5 eV.", "At 633 nm, by axis, ε is −15 + 15i along a, −3.2 + 13i along b and −10 + 15i along c. Depending on the polarisation, it reflects 73% along a, 53% along b and 66% along c, a contrast of 20 points.", "The absorption of a small sphere of it in water has no strong, clear peak between 0.5 and 5 eV, but rises to 149 μm² per μm³ by 5 eV. The sphere's plasmon needs ε₁ near −3.5 and a small ε₂."]}, "run_times": {"this_property": ["r²SCAN single point with independent-particle optics (11 atoms, 240 k-points, 120-point k-mesh for the optics, 171 bands, k·p interpolation between the k-points): 4.5 min on 4 vCPUs (Intel Xeon)."]}}